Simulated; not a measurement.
{"subject": "Segregation of N to the coincidence interface of Cu(111) with N-terminated WC-type TaN(0001)", "series": ["Guests at the coincidence interface of Cu(111) with N-terminated WC-type TaN(0001), in which the guest changes", "N at the interfaces of Cu (fcc), in which the other material or the faces that meet changes"], "method": "Plane-wave PAW r²SCAN, at a cutoff of 510 eV, with no spin–orbit coupling, zero-point energy or entropy. The periodic cell has 147 sites and one guest for every 0.66 nm² of the interface, 8.8 Å from its images. Its size is fixed, and its second interface, whose atoms are held, is 14.0 Å away across the Cu. The learned potential PET-MAD proposed forms at the interface from 50 starts. r²SCAN relaxed 7 of those forms, mostly the likeliest to be lowest. The perfect crystal, in a cell of 108 sites, was searched likewise. The starts had the guest both on sites and in holes, and an atom that it replaces goes to the perfect crystal. A guest beside a vacancy wasn't tried, and a large one may lie lower there. Nor was it tried on the sites of the TaN or inside that, where it may lie lower. Relaxations ran to 0.015 eV/Å, looser than the program's default, on 6 k-points with a Gaussian smearing of 0.25 eV. Each energy is a single point on 35 k-points, at a smearing of 0.15 eV, with a search for lower electronic states, extrapolated to no smearing. In those the program solves a few k-points and interpolates to the rest, which isn't its default, and the search's trials take a coarser mesh. The other cells' meshes are about as dense. The other methods are such single points on r²SCAN's lowest structures, scaled to their own volume of Cu: PBEsol (480 eV, lengths × 0.9964) and RPBE (480 eV, lengths × 1.0269). Neighbours are an element's atoms up to 1.25 times as far as its nearest. A segregation energy is a form's energy less that of the guest's lowest form in the perfect crystal, so a negative one means that the interface binds it. Whether the guest would dissolve or precipitate isn't tested.", "known_errors": "In our tests on 6 cases at interfaces, twice the area moved the lowest segregation energy by 0.04 eV on average (8% of the mean size, and at most 0.11 eV), and the change in the work of separation by 0.07 eV on average (8% of the mean size, and at most 0.18 eV). Harder searches on other potentials found a form over 0.05 eV lower, in the bulk or at the interface, in none of 20 random cases, and on the faces in 4 of 20. None of those tests had a compound wire or SiO2. ", "lab_check": "Too few measurements could be compared to pass or fail our segregation energies at interfaces. Against the only one, a loosely measured enthalpy at Al's interface with Al₂O₃, r²SCAN bound the guest too weakly, by 57% of the measured size.", "clean_interface": {"method": "r²SCAN", "surface_cells_of_wire_and_partner": [4, 3], "angle_between_their_shortest_lattice_vectors_deg": 30.0, "wire_strain_percent": 0, "partner_principal_strains_percent": [-0.6, -0.6], "wire_thickness_A": 14.0, "partner_thickness_A": 9.9, "wire_atoms_in_a_full_layer": 12, "wire_atoms_added_at_the_interface": 0, "wires_outer_layers": [{"atoms": 12, "spacing_from_the_partners_first_layer_A": 1.65}], "pairs_across_the_interface": {"Cu-N": {"shortest_A": 1.88, "within_2.44_A": {"pairs_per_nm2": 31.6, "mean_A": 2.1}}, "Cu-Ta": {"shortest_A": 2.92, "within_3.62_A": {"pairs_per_nm2": 40.6, "mean_A": 3.34}}}, "work_of_parting_one_layer_within_the_wire_J_m2": 3.32, "found_by": "learned potentials' searches over translations and the number of the wire's atoms, with the lowest forms relaxed in r²SCAN. The orientation and termination were chosen, and the interface was kept sharp."}, "in_the_perfect_crystal": [{"form": "interstitial", "r²SCAN": {"nearest_site_of_the_clean_cell_A": 1.79, "guest_to_neighbours_A": {"Cu": [1.91, 1.91, 1.91, 1.91, 1.91, 1.91]}, "guest_Voronoi_volume_A3": 7.0, "largest_move_of_the_host_A": 0.13, "guest_Bader_charge_e": -1.26}}, {"form": "off its site, with one Cu site left empty 1.6 Å away", "r²SCAN": {"site_without_the_guest": {"neighbours": "12 Cu at a mean 2.53 Å", "Voronoi_volume_A3": 11.4}, "guest_off_that_site_A": 1.63, "guest_to_neighbours_A": {"Cu": [1.88, 1.89, 1.89, 1.89, 1.98]}, "guest_Voronoi_volume_A3": 9.6, "largest_move_of_the_host_A": 0.1, "guest_Bader_charge_e": -1.16, "above_the_lowest_eV": 0.8}}], "at_the_interface": [{"form": "interstitial, 1.8 Å from the plane", "such_places_per_nm2": 4.52, "r²SCAN": {"nearest_site_of_the_clean_cell_A": 1.79, "guest_to_neighbours_A": {"Cu": [1.93, 1.93, 1.93, 1.93, 1.93, 1.93]}, "guest_Voronoi_volume_A3": 7.2, "largest_move_of_the_host_A": 0.14, "guest_Bader_charge_e": -1.25, "segregation_energy_eV": -0.06}}, {"form": "interstitial, 3.9 Å from the plane", "such_places_per_nm2": 13.55, "r²SCAN": {"nearest_site_of_the_clean_cell_A": 1.74, "guest_to_neighbours_A": {"Cu": [1.9, 1.91, 1.91, 1.91, 1.92, 1.92]}, "guest_Voronoi_volume_A3": 7.0, "largest_move_of_the_host_A": 0.16, "guest_Bader_charge_e": -1.26, "segregation_energy_eV": -0.01}}, {"form": "off its site, 1.9 Å from the plane, with one Cu site left empty 1.9 Å away", "such_places_per_nm2": 13.55, "r²SCAN": {"site_without_the_guest": {"neighbours": "2 N at a mean 2.13 Å, 9 Cu at a mean 2.54 Å and 3 Ta at a mean 3.39 Å", "Voronoi_volume_A3": 10.9}, "guest_off_that_site_A": 1.87, "guest_to_neighbours_A": {"Cu": [1.89, 1.89, 1.9, 1.9, 1.9]}, "guest_Voronoi_volume_A3": 9.1, "largest_move_of_the_host_A": 0.16, "guest_Bader_charge_e": -1.17, "segregation_energy_eV": 0.09}}, {"form": "interstitial, 3.9 Å from the plane", "such_places_per_nm2": 4.52, "r²SCAN": {"nearest_site_of_the_clean_cell_A": 1.77, "guest_to_neighbours_A": {"Cu": [1.91, 1.91, 1.91, 1.92, 1.92, 1.92]}, "guest_Voronoi_volume_A3": 7.0, "largest_move_of_the_host_A": 0.14, "guest_Bader_charge_e": -1.24, "segregation_energy_eV": 0.19}}, {"form": "interstitial, 1.9 Å from the plane", "such_places_per_nm2": 13.55, "r²SCAN": {"nearest_site_of_the_clean_cell_A": 1.7, "guest_to_neighbours_A": {"Cu": [1.87, 1.91, 1.91, 1.92, 1.92, 1.96]}, "guest_Voronoi_volume_A3": 7.1, "largest_move_of_the_host_A": 0.19, "guest_Bader_charge_e": -1.25, "segregation_energy_eV": 0.27}}, {"form": "interstitial, 0.3 Å from the plane", "such_places_per_nm2": 4.52, "r²SCAN": {"nearest_site_of_the_clean_cell_A": 1.08, "guest_to_neighbours_A": {"N": [1.3]}, "guest_Voronoi_volume_A3": 7.7, "largest_move_of_the_host_A": 0.39, "guest_Bader_charge_e": -0.65, "segregation_energy_eV": 0.33}}], "lowest_form": {"segregation_energy_eV": {"r²SCAN": -0.06, "PBEsol": -0.03, "RPBE": -0.11}, "agreement": "In r²SCAN and RPBE the interface binds the guest. In PBEsol the value is within 0.05 eV of zero. They span 0.08 eV, or 73% of the largest."}, "cohesion": {"method": "The cell is parted between its two materials by 13 Å of vacuum, with a dipole correction, and relaxed. The change in the work of separation is the guest's energy on the faces less that in its lowest form at the interface (Rice and Wang's measure), so a positive one strengthens it and a negative one embrittles it. This is ideal brittle parting, with no plasticity, and it matters only as far as the guest gathers there. r²SCAN relaxed 6 of the potential's forms on the faces. The two materials stay joined at the cell's second interface.", "lab_check": "This sort missed its lab check, of the sign of a guest's effect on adhesion. With the guest in the lowest form that counted on either face, r²SCAN (in some cases r²SCAN+rVV10) had the right sign in 12 of 13 cases where it lowers a measured adhesion, and in 6 of 11 where it raises one (3 of 11 before we found values on oxides' faces unsound, and stopped counting them). With the guest kept on the wire's face those were 9 of 13 and 9 of 11. Most of the measurements are loose, and a bare face can be far more reactive than a real one.", "doubts": ["Some of these results are doubtful; see the notes after them."], "with_the_guest_on_the_face_of_the_wire": {"form": "added, 1.1 Å beyond the outermost plane of the face of Cu", "r²SCAN": {"guest_to_neighbours_A": {"Cu": [1.82, 1.82, 1.82]}, "largest_move_of_the_host_A": 0.14, "guest_Bader_charge_e": -0.98, "change_in_work_function_eV": 0.28, "segregation_energy_eV": -0.68}, "change_in_work_of_separation_eV_per_guest": {"r²SCAN": -0.62, "PBEsol": -0.69, "RPBE": -0.58}, "at_this_coverage": {"r²SCAN": {"J_m2": -0.15, "percent_of_the_clean_work": -6.3}}, "agreement": "The methods agree on the sign. In r²SCAN, PBEsol and RPBE it lowers the work of this parting, which isn't the easiest. They span 0.11 eV, or 16% of the largest."}, "with_the_guest_on_the_face_of_the_other_material": {"form": "added, 3.2 Å beyond the outermost plane of the face of TaN", "r²SCAN": {"guest_to_neighbours_A": {"N": [1.09]}, "largest_move_of_the_host_A": 2.14, "guest_Bader_charge_e": 0.04, "change_in_work_function_eV": -0.36, "segregation_energy_eV": -0.96}, "change_in_work_of_separation_eV_per_guest": {"r²SCAN": -0.9, "PBEsol": -0.71, "RPBE": -1.21}, "at_this_coverage": {"r²SCAN": {"J_m2": -0.22, "percent_of_the_clean_work": -9.1}}, "agreement": "The methods agree on the sign. In r²SCAN, PBEsol and RPBE it lowers the work of separation of the interface. They span 0.50 eV, or 41% of the largest."}, "notes_on_the_results": {"doubts": ["So its faces are metastable, and the value of a guest that disturbs them is unsure by up to about 1.1 eV."]}}, "structure": {"about": "The lowest form at the interface, relaxed in r²SCAN, in Å, from the guest outwards. The interface is normal to z.", "cell": [[7.585, 4.379, 0.0], [-7.585, 4.379, 0.0], [0.0, 0.0, 23.935]], "atoms": "N 0.00 0.00 0.00; Cu -0.06 -1.56 1.14; Cu 1.38 0.73 1.14; Cu -1.32 0.83 1.14; Cu -1.32 -0.75 -1.19; Cu 1.31 -0.77 -1.19; Cu 0.01 1.52 -1.19; N 0.00 0.00 2.71; Cu 2.53 -1.47 0.82; Cu -2.54 -1.46 0.82; Cu 0.01 2.93 0.82; Cu 0.00 -2.95 -1.05; Cu -2.56 1.48 -1.05; Cu 2.56 1.48 -1.05; Cu 0.00 0.00 -3.22; N 2.52 1.45 2.60; N -0.01 -2.91 2.60; N -2.52 1.46 2.60; N 2.52 -1.45 2.71; N -0.01 2.92 2.71; N -2.53 -1.46 2.71; Cu -3.79 0.69 1.02; Cu 3.81 -0.70 -1.12; Cu -3.82 -0.73 -1.12; Cu 3.85 0.78 1.02; Cu -1.26 -2.21 -3.18; Cu 1.26 -2.21 -3.18; Cu -1.28 2.20 -3.18; Cu -2.55 0.01 -3.18; Cu 2.54 0.01 -3.18; Cu 1.29 2.20 -3.18; Ta 1.68 0.00 3.89; Ta -0.85 -1.46 3.89; Ta -0.85 1.46 3.89; Ta 1.68 -2.92 3.86; Ta 1.69 2.92 3.86; Ta -3.38 0.00 3.86; Cu 4.98 -1.44 1.02; Cu -5.04 1.44 -1.12; N 0.00 0.00 5.38; Cu -5.09 -1.44 1.02; Cu 5.07 1.44 -1.12; Cu -3.79 -2.19 -3.17; Cu 3.80 -2.18 -3.17; Cu 0.00 -1.46 -5.24; Cu 1.27 0.73 -5.24; Cu -1.27 0.73 -5.24; N 5.05 0.00 2.58; N -5.06 0.00 2.59; Ta 4.21 1.46 3.85; Ta 4.21 -1.46 3.85; Cu 5.06 0.00 -3.19; Cu -5.06 0.00 -3.19; Cu -2.53 -1.46 -5.24; Cu 2.53 -1.46 -5.24; Cu 0.00 2.92 -5.24; N 2.52 1.46 5.35; N 0.00 -2.92 5.35; N -2.53 1.46 5.35; N 2.53 -1.46 5.36; N 0.00 2.92 5.36; N -2.54 -1.46 5.36; Cu -6.29 0.74 1.02; Cu 6.29 -0.73 -1.12; Cu -6.31 -0.71 -1.12; Cu 6.34 0.65 1.02; Cu -3.80 0.74 -5.23; Cu 3.80 0.73 -5.23; Ta 1.68 0.00 6.78; Ta -0.85 -1.46 6.78; Ta -0.85 1.46 6.78; N 5.05 0.00 5.34; N -5.06 0.00 5.35; Cu -5.05 -1.46 -5.23; Cu 5.05 -1.45 -5.23; Cu 1.26 -0.72 -7.29; Cu -0.01 1.45 -7.29; Cu -1.26 -0.73 -7.30; Ta 1.68 2.92 6.77; Ta 1.68 -2.92 6.77; Ta -3.38 0.00 6.77; Ta 6.74 0.01 3.85; Cu 2.53 1.46 -7.27; Cu -0.01 -2.92 -7.27; Cu -2.53 1.46 -7.27; Ta 4.21 1.46 6.77; Ta 4.21 -1.46 6.77; N 0.00 0.00 8.19; Cu 7.58 0.00 -3.17; Cu 6.32 0.72 -5.23; Cu -6.32 0.72 -5.23; Cu -3.80 -0.72 -7.29; Cu 3.79 -0.73 -7.29; N 2.52 -1.46 8.18; N 0.00 2.92 8.18; N -2.53 -1.46 8.18; N 2.52 1.46 8.19; N 0.00 -2.92 8.19; N -2.53 1.46 8.19; Cu 5.05 1.45 -7.29; Cu -5.07 1.45 -7.29; Cu -0.01 0.00 -9.39; Ta 6.74 0.00 6.77; N 5.05 0.00 8.19; N -5.06 0.00 8.19; Cu 1.24 -2.19 -9.33; Cu 1.27 2.17 -9.33; Cu -2.52 0.02 -9.33; Cu 2.54 0.02 -9.33; Cu -1.29 2.19 -9.33; Cu -1.26 -2.21 -9.33; Cu 6.31 -0.73 -7.29; Cu -6.32 -0.73 -7.29; Ta 1.68 0.00 9.68; Ta -0.85 1.46 9.68; Ta -0.84 -1.46 9.68; Ta 1.69 2.92 9.68; Ta 1.68 -2.92 9.68; Ta -3.38 0.00 9.68; Cu 3.77 2.20 -9.32; Cu 0.01 -4.36 -9.32; Cu -3.79 2.17 -9.32; Ta 4.21 1.46 9.68; Ta 4.21 -1.46 9.68; Cu 5.05 0.00 -9.39; Cu -5.06 0.00 -9.39; N -0.01 0.00 10.93; N 2.52 -1.46 10.82; N 0.00 2.92 10.82; N -2.53 -1.46 10.82; N 2.52 1.46 10.94; N -0.01 -2.92 10.94; N -2.53 1.46 10.94; Cu 1.29 0.68 -11.44; Cu -0.06 -1.46 -11.44; Cu -1.24 0.78 -11.44; Cu 2.52 -1.46 -11.24; Cu 0.00 2.92 -11.24; Cu -2.53 -1.46 -11.24; Ta 6.73 0.00 9.68; N 5.05 0.00 10.93; N -5.06 0.00 10.93; Cu 2.47 2.92 -11.44; Cu 1.29 -3.60 -11.44; Cu -3.77 0.68 -11.44; Cu 3.82 0.78 -11.44; Cu 5.00 -1.46 -11.44; Cu 6.34 0.68 -11.44"}, "run_times": ["relaxations with the learned potential PET-MAD, which propose the guest's sites, 3 runs (108 to 147 atoms): 190 to 495 s each on 16 vCPUs (AMD EPYC).", "r²SCAN relaxation, 12 runs (108 to 148 atoms): 95 to 1,543 s each on 8 vCPUs (AMD EPYC, Intel Xeon).", "r²SCAN single point, with a search for lower electronic states, in the DFT code, 11 runs (108 to 148 atoms): 36 to 182 s each on one H200.", "r²SCAN single point, with a search for lower electronic states, in the DFT code, 2 runs (108 to 109 atoms): 411 to 414 s each on 16 vCPUs (AMD EPYC).", "PBEsol stresses of the perfect crystal, for its lattice, in the DFT code (1 atoms): 4 s on 16 vCPUs (AMD EPYC).", "PBEsol single point, with a search for lower electronic states, in the DFT code, 8 runs (108 to 148 atoms): 22 to 58 s each on one H200.", "RPBE stresses of the perfect crystal, for its lattice, in the DFT code (1 atoms): 5 s on 16 vCPUs (AMD EPYC).", "RPBE single point, with a search for lower electronic states, in the DFT code, 7 runs (109 to 148 atoms): 30 to 98 s each on one H200.", "RPBE single point, with a search for lower electronic states, in the DFT code (108 atoms): 30 s on one H100.", "r²SCAN relaxation, in which at least one calculation stopped for want of memory: 234 s on 8 vCPUs (AMD EPYC).", "r²SCAN relaxation, 10 runs (147 to 148 atoms): 15 to 53 s each on one H200.", "r²SCAN single point, with a search for lower electronic states, in the DFT code (147 atoms): 184 s on one H100."]}